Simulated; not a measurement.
{"formula": "CoRh2Al3", "space_group": "P4/mmm", "property": "relaxed structure and formation energy", "method": {"name": "r²SCAN", "program": "dft", "known_error": "On magnetic metals in our tests, it missed measured formation enthalpies by 0.08 eV per atom and volumes by 2% on average. Its competing phases and elements may have used any of our builds. Put on one zero, their energies agreed within 0.13 meV per atom in nine of ten, but about one magnetic run in fifty ended in another state."}, "notes": ["A learned potential took the relaxation's first steps, and DFT finished it. No distortion of lower symmetry was looked for, except any that an order of spins or orbitals brings, so the crystal may be unstable against one.", "The hull is built from a list of measured and predicted phases of these elements, in the same method. Most of those were relaxed by a learned potential and then loosely by DFT, which in a few left the potential's cell as it was.", "In our tests the cohesive energies of 22 transition metals missed by 0.4 eV per atom on average, and a compound carries its elements' errors in proportion.", "The states at the Fermi level are averaged over about 0.1 eV.", "A label such as Al1 counts that element's sites, in the structure's order.", "The formation energy is relative to ferromagnetic fcc Co (lower in r²SCAN than its usual form), fcc Rh and fcc Al.", "Our list of phases has no other structure of this formula, so none was compared.", "r²SCAN puts the magnetic metals Cr, Fe and Co too low in energy beside many of their compounds, so one that has been made can seem unstable, most of all where that element is among its competing phases. In our tests, the formation energies of CoSb, Co₂P, Zr₂Co, HfCo₂, FeGe, FeSi and Cr₃Si lay about 0.1 to 0.2 eV per atom above measured ones, but those of Pt's alloys with Cr or Fe (CrPt₃, FePt, FePt₃ and Fe₃Pt) lay about as far below.", "r²SCAN can give a metal moments that are too large, or that the real one lacks, and can choose the wrong order."], "caution": "Some of these results are doubtful; see the notes after them.", "structure": {"cell": {"a": 2.945, "c": 8.734}, "sites": [["Co", "1a", 0, 0, 0], ["Rh", "2g", 0, 0, 0.3287], ["Al", "1d", 0.5, 0.5, 0.5], ["Al", "2h", 0.5, 0.5, 0.1546]], "relaxed_in": "r²SCAN", "before_relaxation": {"source": "a calculated one from the Alexandria database", "space_group": "P4/mmm", "cell": {"a": 2.962, "c": 8.837}, "sites": [["Co", "1a", 0, 0, 0], ["Rh", "2g", 0, 0, 0.3286], ["Al", "1d", 0.5, 0.5, 0.5], ["Al", "2h", 0.5, 0.5, 0.1547]]}}, "values": {"formation_energy_eV_per_atom": -0.953, "energy_above_hull_meV_per_atom": 3, "cohesive_energy_eV_per_atom": 5.35, "band_gap_eV": 0.0, "states_at_fermi_level_per_eV_per_atom": 0.21, "unenhanced_sommerfeld_coefficient_mJ_per_K2_per_mol_of_atoms": 0.49, "density_g_per_cm3": 7.58, "volume_Å3_per_atom": 12.62, "magnetic_order": "ferromagnetic", "kind_of_order_is_decided_in_this_method": false, "net_moment_μB_per_formula_unit": 0.48, "dimensions_of_bonding": 3, "is_polar": false, "nearest_neighbours_Å": {"Co–Al": 2.48, "Rh–Al": 2.56}, "neighbours": {"Co": "8 Al at 2.48 Å and 2 Rh at 2.87 Å", "Rh": "8 Al (4 at 2.56 and 4 at 2.58 Å), 1 Co at 2.87 Å and 5 Rh (4 at 2.94 and 1 at 2.99 Å)", "Al1": "8 Rh at 2.56 Å and 6 Al (4 at 2.94 and 2 at 3.02 Å)", "Al2": "4 Co at 2.48 Å, 4 Rh at 2.58 Å and 6 Al (1 at 2.70, 4 at 2.94 and 1 at 3.02 Å)"}, "shortest_distances_of_other_pairs_Å": {"Co–Co": 2.94}, "lowest_mixture_of_other_formulas": [{"formula": "RhAl", "space_group": "Pm-3m", "share_of_atoms": 0.667, "formation_energy_eV_per_atom": -1.167, "structure_is_from": "the Materials Project"}, {"formula": "CoAl", "space_group": "Pm-3m", "share_of_atoms": 0.333, "formation_energy_eV_per_atom": -0.537, "structure_is_from": "the Materials Project"}], "energy_above_that_mixture_meV_per_atom": 3}, "notes_on_the_results": {"notes": ["The relaxed crystal is itself among the listed phases, one from Alexandria.", "The magnetic order is undecided, since the lowest states are too close to rank with confidence."]}, "run_times": {"relaxation_and_ground_state": ["The learned potential PET-OMat, first guess at the structure, which DFT may not use (6 atoms): 10 s on 4 vCPUs (AMD EPYC).", "r²SCAN single point, 12 runs: from 6 s (6 atoms, 128 k-points, spin-polarised) to 24 s (12 atoms, 216 k-points, spin-polarised, light settings) on 4 vCPUs (Intel Xeon), summing to 2.6 min.", "r²SCAN single point, 6 runs (spin-polarised): from 11 s (24 atoms, 144 k-points, light settings) to 36 s (24 atoms, 128 k-points, light settings) on 16 vCPUs (Intel Xeon), summing to 2.1 min.", "r²SCAN relaxation, 4 runs (spin-polarised): from 12 s (6 atoms, 486 k-points, 5 steps) to 21 s (12 atoms, 270 k-points, 6 steps) on 16 vCPUs (Intel Xeon), summing to 66 s.", "r²SCAN single point with band energies (6 atoms, 1,152 k-points, bands at 256 k-points, spin-polarised): 20 s on 16 vCPUs (Intel Xeon).", "Together these used 68 vCPU-minutes."]}}